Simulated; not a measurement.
{"title": "A matched pair for the selective deposition of Ru: Ru(tmm)(CO)₃, with no inhibitor, on O-covered Ru and on SiO₂", "precursor": "Ru(tmm)(CO)₃ [tricarbonyl(trimethylenemethane)ruthenium]", "co-reactant": "H₂ [hydrogen]", "series": ["Selective deposition: Ru(tmm)(CO)₃ [tricarbonyl(trimethylenemethane)ruthenium], with no inhibitor, on two surfaces. The first is each member in turn, and the second is amorphous SiO₂ with 4.1 OH per nm²", "Selective deposition: each precursor, with no inhibitor, on two surfaces. The first is Ru(0001), with a quarter layer of O in hcp hollows (2×2), and the second is amorphous SiO₂ with 4.1 OH per nm²"], "method": "Plane-wave PAW DFT, on periodic slabs. Learned potentials quenched any glass and proposed the poses and paths, and r²SCAN+rVV10 refined the lowest, so it gives the structures, bond lengths and charges. The other functionals' energies are single points on those structures, with hybrids only where the slab has a gap. A lower pose or path may exist, and only a few sorts of first reaction were searched.", "known_errors": "Such calculations failed our test of whether they predict a measured selectivity. A kinetic rule, which we fixed beforehand, turned their energies into a call of growth on one surface, on the other, or with no selectivity. It was right for 22 of 50 published cases (44%), where always saying “no selectivity” is right for 25. Of the 25 selective cases it got 6 and had 3 backwards, and it called 9 of the other 25 selective. Where all the functionals agreed it was right for 19 of 38. On 24 further cases it got 11, as does that same guess. This tests the slabs, the energies and that rule together, and says nothing of any one energy's accuracy. The simpler comparisons of rates that are given here weren't tested themselves, and neither they nor the methods' agreement should be read as a forecast of whether or where a film grows. Each surface is one small, ideal patch, which is taken to stay as it is. A rate is that of the most reactive site that was found, however scarce, so a face with few such sites can seem as reactive as one with many. Steps, grain boundaries, dirt, later reactions, the precursor's decomposition in the gas and the growth of nuclei are left out, so a ratio of first steps' rates isn't a film's selectivity. This method's transition states missed our check against measurements: r²SCAN+rVV10 put 18 of 19, mostly of small molecules on silicon and metals, lower against the gas than experiments do, and was off by 0.38 eV on average (76% of their mean size, or 3.7 decades in a rate at 250 °C), and rev-vdW-DF2 by 0.30 eV (59%). A second check judged r²SCAN+rVV10's mean errors by pass marks that we fixed beforehand. Its measurements are mostly of small molecules, and its desorptions mostly of weakly bound ones, near 200 K. The 55 free-energy barriers to desorption from metals were 22% off, mostly too high, which passes, but is no better than guessing one value for all (rev-vdW-DF2 was 30% off, mostly too low, and misses). Without Au and Ag r²SCAN+rVV10's error is 32%, which would miss. The 31 on bare oxides and graphite were 18% off, which passes (rev-vdW-DF2 was 29% off, and misses). The 20 prefactors of desorption were 1.5 decades off, mostly too high, which only just passes, but is no better than guessing one value for all. The 16 free-energy barriers to a first reaction on metals were 26% off, mostly too low, which misses (rev-vdW-DF2 was 26% off, mostly too low, and misses). The 14 free-energy barriers to a layer's decomposition on metals were 51% off, mostly too high, which misses, and is no better than guessing one value for all (rev-vdW-DF2 was 50% off, and misses). The worst was four times too high, in a perfect layer that left its fragments no free site, and 3 more layers gave no value. The 10 chances that a precursor reacts at a collision were 4.2 decades off, too high in 8, which misses, and is no better than guessing one value for all (rev-vdW-DF2 was 4.0 decades off, too high in 8, and misses). About half of those references are our estimates from the dose that saturates a face, whereas the calculation is for its best site. The 12 chances that H₂ or CH₄ reacts at a collision with a metal were 1.6 decades off, too high in 12, which passes (rev-vdW-DF2 was 1.0 decades off, too high in 10, and passes). The 43 full layers' densities were 27% off, which misses. On metals the outcome was right for 42 of 43 molecules that react on heating, and 18 of 27 that leave whole, which misses. Another 5 of its slowest cases hadn't ended. No rate was checked for a precursor of Mo, Ru or Hf, on a native oxide, or for any precursor on a layer. The SiO₂ slab isn't in its lowest form. The values here count from the slab as it was prepared, unless they say otherwise.", "definitions": "Energies are electronic ones, in eV, with no zero-point term. A binding energy, a top and a reaction energy count from the surface and the molecule apart, and are negative where they lie lower. A reaction's top is its highest saddle, or what stands in for one, and its products may lie higher still. Its barrier is that top above the whole molecule's bound state, as it's given. No barrier was searched between that state and the gas or a path's start, so the desorption barrier is taken as the binding's size. A reaction's values are those of the site where its path was followed, and its product may lie lower at another. A table of the fastest reaction's rates takes each method's own fastest at each temperature. A star marks what is bound to the surface, and ·H a molecule or ligand that has taken up a hydrogen.", "rates": {"about": "Rates are by transition-state theory, from each named method's energies on r²SCAN+rVV10's structures, with a value for each temperature. The spread is the range of the methods' logarithms. rev-vdW-DF2 and optB88-vdW are close kin, so their agreement shows little. Gases are ideal, with their translation, rigid rotation, symmetry number and spin. Calculated vibrations are r²SCAN+rVV10's harmonic ones, of the whole molecule and of the surface's light atoms that it engages. A small imaginary one counts as real, and any under 50 cm⁻¹ is raised to that. Estimated vibrations come from a rule of ours, which turns a gas's rigid motions into soft vibrations and is fitted to calculated ones, so their prefactors are only typical ones. On 919 calculated states, most of them outside that fit, it misses the free energy's thermal part by 12% on average (about 13-fold in a rate at 280 °C), and by far more with bulky ligands, so it's shifted to match a like calculated state where there is one. Where H₂ meets a precursor's fragment, the estimate for a top or an added product is instead the median of the like calculated ones, which misses those by 7% on average. Every site is taken to cover 0.2 nm², to match the calculated one, to ignore its neighbours and to trap each molecule that strikes it while it's empty. Desorption follows from that by detailed balance. “At once” marks a constant over kT/h, about 10¹³ s⁻¹, where this theory fails and no spread is given. A reaction's rate is how fast an unreacted site is converted for good, if that were its only reaction. A product can fall back until its by-product leaves, or until a further step uses it up, which is assumed to take a second. Only the time that a site spends unreacted is counted, so a rate can exceed that step's. An H atom that splits off an arriving molecule on a metal is assumed not to return. The rate includes the wait for a molecule, so it can't exceed the collisions, and methods that all reach that limit may still differ on the barrier. Tunnelling, other conformers and a weakly bound molecule's free gliding are left out, so the spread isn't the whole error. These are single steps on an ideal face, and not rates of growth.", "celsius": [150, 250, 350], "pressures_Pa": {"precursor": 10, "co-reactant": 100}}, "surfaces": {"O-covered Ru": {"is": "Ru(0001), with a quarter layer of O in hcp hollows (2×2)", "work_function_eV": {"r²SCAN+rVV10": 5.29}}, "SiO₂": {"is": "amorphous SiO₂ with 4.1 OH per nm²", "note": "This is one patch of 1.5 nm² of one glass, whose sites differ from each other and from other patches'. It has strained small rings, and hollows about 5 Å deep.", "its_form_here": "These are the values of another form of the surface, 0.02 eV below the prepared one in r²SCAN+rVV10, to which it relaxed once a molecule was taken off.", "slab's_band_edges_from_the_vacuum_eV": {"r²SCAN+rVV10": {"highest_filled": -7.92, "lowest_empty": -1.73}, "HSE06-D3(BJ)": {"highest_filled": -8.86, "lowest_empty": -1.55}}}}, "precursor_on_the_clean_surfaces": {"O-covered Ru": {"whole_molecule": {"held_by": "9 bonds between its C and the face's Ru, 3 bonds between its Ru and the face's Ru and 3 bonds between its O and the face's Ru", "shortest_distances_Å": {"its C to the face's Ru": 2.17, "its Ru to the face's Ru": 2.71, "its O to the face's Ru": 2.16}, "its_most_stretched_bond": "C–O, by 8%", "bader_charge_of_the_bound_molecule_e": -1.22, "binding_energy_eV": {"r²SCAN+rVV10": -3.38, "rev-vdW-DF2": -2.79, "optB88-vdW": -2.49, "spread": "0.89 eV (26%)"}, "vibrations": "calculated", "desorption": {"log10_prefactor_per_second_at_250_C": 20.7, "log10_rate_constant_per_second": {"r²SCAN+rVV10": [-19.3, -11.6], "rev-vdW-DF2": [-12.2, -5.9, -1.6], "optB88-vdW": [-8.6, -3.0, 0.8]}}}, "fastest_reaction_by_r²SCAN+rVV10_at_250_C": {"equation": "Ru(tmm)(CO)₃ → C₇H₅O₃Ru* + H*, by C–H scission, on the face's metal atoms", "doubts": ["Some of these results are doubtful; see the notes after them."], "sort": "scission of one of its C–H bonds on the face's metal atoms", "lengths_at_its_top_Å": {"C–H, parting": 1.64}, "bader_charge_of_the_gas's_atoms_at_its_end_e": -1.11, "barrier_eV": {"r²SCAN+rVV10": 1.26, "rev-vdW-DF2": 1.15, "optB88-vdW": 1.13, "spread": "0.13 eV (10%)"}, "top_eV": {"r²SCAN+rVV10": -2.12, "rev-vdW-DF2": -1.64, "optB88-vdW": -1.36, "spread": "0.76 eV (36%)"}, "reaction_energy_eV": {"r²SCAN+rVV10": -2.56, "rev-vdW-DF2": -2.05, "optB88-vdW": -1.79, "spread": "0.77 eV (30%)"}, "vibrations": "calculated", "log10_prefactor_per_second_at_250_C": 14.1, "notes_on_the_results": {"doubts": ["By r²SCAN+rVV10 at 250 °C its H could return within a second, so its rate holds only if that H is carried off.", "Its reaction energy is that of a lower form of the product, to which no way was calculated."]}}, "log10_rate_of_the_fastest_reaction_per_site_per_second": {"r²SCAN+rVV10": [1.2, 3.4, 4.1], "rev-vdW-DF2": [2.2, 4.0, 4.1], "optB88-vdW": [2.9, 4.1, 4.1], "spread": [1.7, 0.7, 0.0]}, "other_reactions": [{"equation": "Ru(tmm)(CO)₃ → Ru(tmm)(CO)₂* + CO*", "r²SCAN+rVV10": {"top_eV": -2.82, "reaction_energy_eV": -3.43}, "notes_on_the_results": {"doubts": ["At 250 °C its product mostly falls back."]}}]}, "SiO₂": {"cell": "1.45 nm², 101 atoms before the gas, 1×1 k-points and 540 eV", "whole_molecule": {"held_by": "1 hydrogen bond between its O and the face's H", "shortest_distances_Å": {"its O to the face's H": 2.04}, "bader_charge_of_the_bound_molecule_e": 0.04, "binding_energy_eV": {"rev-vdW-DF2": -0.73, "optB88-vdW": -1.06, "HSE06-D3(BJ)": -0.93, "ωB97M-V": -0.89}, "vibrations": "calculated", "desorption": {"log10_prefactor_per_second_at_250_C": 17.6, "log10_rate_constant_per_second": {"r²SCAN+rVV10": [8.8, 10.5, 11.6], "rev-vdW-DF2": [10.3, 11.7, 12.7], "optB88-vdW": [6.3, 8.5, 9.9], "HSE06-D3(BJ)": [7.9, 9.8, 11.0], "ωB97M-V": [8.4, 10.2, 11.4], "spread": [4.0, 3.2, 2.8]}}}, "fastest_reaction_by_r²SCAN+rVV10_at_250_C": {"equation": "O–H* + Ru(tmm)(CO)₃ → O–Ru(CO)₃(tmm·H)*", "doubts": ["Some of these results are doubtful; see the notes after them."], "sort": "addition of the face's O–H to its tmm ligand and its Ru", "lengths_at_its_top_Å": {"O–H, parting": 1.51, "H–C, forming": 1.3, "Ru–O, forming": 3.41}, "bader_charge_of_the_gas's_atoms_at_its_end_e": 0.73, "barrier_eV": {"r²SCAN+rVV10": 1.03, "rev-vdW-DF2": 0.96, "optB88-vdW": 0.96, "HSE06-D3(BJ)": 1.05, "ωB97M-V": 1.02, "spread": "0.09 eV (9%)"}, "top_eV": {"r²SCAN+rVV10": 0.17, "rev-vdW-DF2": 0.24, "optB88-vdW": -0.1, "HSE06-D3(BJ)": 0.12, "ωB97M-V": 0.13, "spread": "0.34 eV (200%)"}, "reaction_energy_eV": {"r²SCAN+rVV10": -1.23, "rev-vdW-DF2": -1.05, "optB88-vdW": -1.39, "HSE06-D3(BJ)": -1.19, "ωB97M-V": -1.33, "spread": "0.34 eV (28%)"}, "vibrations": "calculated", "log10_prefactor_per_second_at_250_C": 12.0, "notes_on_the_results": {"doubts": ["By r²SCAN+rVV10 at 250 °C its product mostly falls back, so its rate rests on the assumed further step, and would be higher if that is quicker.", "Its reaction energy is that of a lower form of the product, to which no way was calculated."]}}, "log10_rate_of_the_fastest_reaction_per_site_per_second": {"r²SCAN+rVV10": [-3.4, -3.8, -5.5], "rev-vdW-DF2": [-4.3, -5.5, -6.9], "optB88-vdW": [-0.3, -2.2, -4.2], "HSE06-D3(BJ)": [-2.8, -4.1, -5.8], "ωB97M-V": [-3.0, -3.0]}, "other_reactions": [{"equation": "Ru(tmm)(CO)₃ → Ru(tmm)(CO)₂* + CO", "doubts": ["Some of these results are doubtful; see the notes after them."], "r²SCAN+rVV10": {"top_eV": 1.03, "reaction_energy_with_the_by_product_in_the_gas_eV": 0.93}, "notes_on_the_results": {"doubts": ["Its saddle is very loose, or another motion's."]}}]}}, "co_reactant_on_the_clean_surface": {"O-covered Ru": {"whole_molecule": {"held_by": "2 bonds between its H and the face's Ru", "shortest_distances_Å": {"its H to the face's Ru": 1.75}, "its_most_stretched_bond": "H–H, by 18%", "bader_charge_of_the_bound_molecule_e": -0.02, "binding_energy_eV": {"r²SCAN+rVV10": -0.7, "rev-vdW-DF2": -0.54, "optB88-vdW": -0.46, "spread": "0.24 eV (34%)"}, "vibrations": "calculated", "desorption": {"log10_prefactor_per_second_at_250_C": 14.8, "log10_rate_constant_per_second": {"r²SCAN+rVV10": [7.3, 8.7, 9.7], "rev-vdW-DF2": [9.2, 10.3, 11.0], "optB88-vdW": [10.1, 11.0, 11.6], "spread": [2.8, 2.3, 1.9]}}}, "fastest_reaction_by_r²SCAN+rVV10_at_250_C": {"equation": "H₂ → H* + H*, on the face's metal atoms", "doubts": ["Some of these results are doubtful; see the notes after them."], "sort": "scission of its H–H bond on the face's metal atoms", "lengths_at_its_top_Å": {"H–H, parting": 1.23}, "bader_charge_of_the_gas's_atoms_at_its_end_e": -0.46, "barrier_eV": {"r²SCAN+rVV10": 0.09, "rev-vdW-DF2": 0.1, "optB88-vdW": 0.14, "spread": "0.05 eV"}, "top_eV": {"r²SCAN+rVV10": -0.61, "rev-vdW-DF2": -0.44, "optB88-vdW": -0.32, "spread": "0.29 eV (48%)"}, "reaction_energy_eV": {"rev-vdW-DF2": -0.68, "optB88-vdW": -0.55}, "vibrations": "calculated", "log10_prefactor_per_second_at_250_C": 12.9, "notes_on_the_results": {"doubts": ["By r²SCAN+rVV10 at 250 °C its H could return within a second, so its rate holds only if that H is carried off.", "Its reaction energy is that of a lower form of the product, to which no way was calculated."]}}, "log10_rate_of_the_fastest_reaction_per_site_per_second": {"r²SCAN+rVV10": [6.3, 6.2, 6.2], "rev-vdW-DF2": [6.3, 6.2, 6.2], "optB88-vdW": [6.2, 6.2, 6.1], "spread": [0.1, 0.0, 0.1]}, "other_reactions": [{"equation": "H₂ → H* + H*, with one H going to the face's O", "doubts": ["Some of these results are doubtful; see the notes after them."], "r²SCAN+rVV10": {"top_eV": 0.56, "reaction_energy_eV": -0.44}, "notes_on_the_results": {"doubts": ["At 250 °C its product mostly falls back.", "Its reaction energy is that of a lower form of the product, to which no way was calculated."]}}]}}, "comparison": {"about": "These are calculated steps on ideal slabs, and no forecast of whether or where a film grows, even where the methods agree. A rule that we built on such steps called 22 of 50 published cases of selective deposition rightly (44%), where always saying “no selectivity” gets 25. What follows comes from the same states as the rates above. The precursor's uptake is how often an empty site gains it for at least a second. Where the bound molecule stays that long, every collision is assumed to count, less any that a calculated saddle before that state turns back. Otherwise it's the collisions times the chance of its likeliest reaction that leaves its central atom there. It has a range where a product can fall back or carry that atom off, or where the whole molecule, if it ignored its neighbours, would fill most sites but leaves within a second, as the further step that uses that state up takes a second or no time. Where r²SCAN+rVV10 has a by-product leave within that second, its calculated exit is the further step, and gives no range.", "log10_of_the_precursor's_uptake_on_O-covered Ru_over_that_on_SiO₂": {"r²SCAN+rVV10": [7.6, 8.0, "7.0 to 9.6"], "rev-vdW-DF2": [8.5, "7.9 to 9.6", "7.5 to 11.0"], "optB88-vdW": [4.5, "4.7 to 6.4", "4.8 to 8.3"], "spread": [4.0, 3.3, 2.7]}, "at_250_C": "By r²SCAN+rVV10, on O-covered Ru the precursor binds by 3.4 eV and stays, and is assumed to be taken up at every collision, which is an upper limit, as any barrier on its way in is left out. On SiO₂ the precursor is taken up by reacting (O–H* + Ru(tmm)(CO)₃ → O–Ru(CO)₃(tmm·H)*), at about 10^-4 s⁻¹. Its calculated uptake is at least tenfold faster on O-covered Ru by all 3 methods."}, "run_times": {"about": "Measured hours of all the calculations that this pair draws on, most of which other records share. A card is a GPU.", "programs": ["dft", "dft", "PET-MAD-S 1.6.0", "dft-python", "simple-dftd3 1.7"], "r²SCAN+rVV10": {"core_hours": 656.35, "card_hours": 0.11}, "rev-vdW-DF2": {"core_hours": 60.84}, "optB88-vdW": {"core_hours": 34.83}, "HSE06-D3(BJ)": {"core_hours": 5.19, "card_hours": 0.09}, "ωB97M-V": {"core_hours": 29.33, "card_hours": 0.23}, "searches, and other runs": {"core_hours": 244.22, "card_hours": 0.19}}}